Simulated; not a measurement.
{"formula": "NaLuRuH6", "space_group": "F-43m", "property": "electric field gradients and quadrupole couplings", "method": {"name": "r²SCAN", "program": "dft", "known_error": "In our tests on 74 crystals, 83 quadrupole couplings of various elements lay typically 10% from the measured ones, and within 25% four times in five, though small ones can be far off."}, "notes": ["The gradients are for atoms at rest. Vzz is the tensor's principal value of largest size. A coupling is the size of eQVzz/h, for the isotope's tabulated quadrupole moment Q (Stone, IAEA, INDC(NDS)-0833, 2021).", "Spin–orbit coupling is left out, which can move the gradients at and beside Lu. In our tests it moved some heavy elements' by next to nothing, and Bi's in Bi₂Se₃ by over half.", "Our tests had no ²H.", "The remaining notes are on the crystal's structure and ground state.", "The gap in r²SCAN is typically 20 to 30% too narrow, by our tests."], "values": {"sites": {"Na": {"Vzz_1e21_V_per_m2": 0.0}, "Lu": {"Vzz_1e21_V_per_m2": 0.0}, "Ru": {"Vzz_1e21_V_per_m2": 0.0}, "H": {"Vzz_1e21_V_per_m2": 0.89, "asymmetry": 0.24, "Vzz_axis": "along ⟨100⟩ (towards a neighbouring Ru)", "isotope": "2H", "quadrupole_coupling_size_MHz": 0.061, "highest_NQR_line_MHz": 0.05}}}, "structure": {"cell": {"a": 6.884}, "sites": [["Na", "4a", 0, 0, 0], ["Lu", "4b", 0.5, 0.5, 0.5], ["Ru", "4c", 0.25, 0.25, 0.25], ["H", "24g", 0.0042, 0.25, 0.25]], "relaxed_in": "r²SCAN", "starting_structure": "a calculated one, made by putting other elements into a structure from the Materials Project or the Crystallography Open Database and relaxing it with the learned potential PET-OMat"}, "ground_state": {"method": "r²SCAN", "program": "dft", "energy_above_hull_meV_per_atom": 0, "magnetic_order": "none"}, "run_times": {"this_property": ["r²SCAN single point with electric field gradients (9 atoms, 8×8×8 k-mesh): 13 s on 4 vCPUs (Intel Xeon)."]}}